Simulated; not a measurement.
{"formula": "CrPO4", "space_group": "Pnma", "property": "relaxed structure and formation energy", "method": {"name": "r²SCAN+U (U = 1 eV on Cr)", "program": "dft", "known_error": "On oxides and halides with a U in our tests, it missed measured formation enthalpies by 0.03 eV per atom and volumes by 1% on average. Its competing phases and elements may have used any of our builds. Put on one zero, their energies agreed within 0.13 meV per atom in nine of ten, but about one magnetic run in fifty ended in another state."}, "notes": ["A learned potential took the relaxation's first steps, and DFT finished it. No distortion of lower symmetry was looked for, except any that an order of spins or orbitals brings, so the crystal may be unstable against one.", "The hull is built from a list of measured and predicted phases of these elements, in the same method. Most of those were relaxed by a learned potential and then loosely by DFT, which in a few left the potential's cell as it was.", "The energies of the metals with a U, and of O₂, F₂ and Cl₂, each have a shift that is fitted to measured formation enthalpies.", "A label such as O1 counts that element's sites, in the structure's order.", "The formation energy is relative to Cr's fitted energy, black P (measured enthalpies usually start from red P or else from white P, which lies higher) and O₂'s fitted energy.", "The relaxed crystal is itself among the listed phases, one from the Materials Project.", "In our tests on oxides, the gap in r²SCAN with a U missed measured ones by 0.5 eV on average, and was about as often too wide as too narrow.", "r²SCAN+U can choose the wrong magnetic order, or give one to a crystal that really has none."], "values": {"formation_energy_eV_per_atom": -2.457, "energy_above_hull_meV_per_atom": 13, "band_gap_eV": 2.85, "gap_is_direct": false, "least_direct_gap_eV": 2.9, "density_g_per_cm3": 3.86, "volume_Å3_per_atom": 10.54, "magnetic_order": "antiferromagnetic", "kind_of_order_is_decided_in_this_method": true, "net_moment_μB_per_formula_unit": 0.0, "dimensions_of_bonding": 3, "is_polar": false, "nearest_neighbours_Å": {"P–O": 1.51, "Cr–O": 1.92}, "neighbours": {"Cr": "6 O (2 at 1.92, 2 at 2.01 and 2 at 2.10 Å) [CrO₆ octahedron, angles 77 to 103°]", "P": "4 O (2 at 1.51, 1 at 1.57 and 1 at 1.58 Å)", "O1": "1 P at 1.57 Å and 2 Cr at 2.10 Å", "O2": "1 P at 1.58 Å and 2 Cr at 2.01 Å", "O3": "1 P at 1.51 Å and 1 Cr at 1.92 Å (P–O–Cr 131°)"}, "shortest_distances_of_other_pairs_Å": {"Cr–Cr": 3.14}, "lowest_mixture_of_other_formulas": [{"formula": "Cr2P4O13", "space_group": "P2_1/c", "share_of_atoms": 0.792, "formation_energy_eV_per_atom": -2.445, "structure_is_from": "the Materials Project"}, {"formula": "Cr2O3", "space_group": "R-3c", "share_of_atoms": 0.208, "formation_energy_eV_per_atom": -2.375, "structure_is_from": "the Materials Project"}], "energy_above_that_mixture_meV_per_atom": -26}, "measured": ["Measured on CrPO4 (Imma): volume 11.74 Å³/atom (diffraction)."], "structure": {"cell": {"a": 8.623, "b": 6.275, "c": 4.674}, "sites": [["Cr", "4a", 0, 0, 0], ["P", "4c", 0.1767, 0.25, 0.4776], ["O", "4c", 0.1183, 0.25, 0.7962], ["O", "4c", 0.3587, 0.25, 0.4419], ["O", "8d", 0.1228, 0.0468, 0.3364]], "relaxed_in": "r²SCAN+U (U = 1 eV on Cr)", "before_relaxation": {"source": "a calculated one from the Alexandria database", "space_group": "Pnma", "cell": {"a": 8.71, "b": 6.435, "c": 4.74}, "sites": [["Cr", "4a", 0, 0, 0], ["P", "4c", 0.1761, 0.25, 0.4769], ["O", "4c", 0.1177, 0.25, 0.7937], ["O", "4c", 0.3581, 0.25, 0.4458], ["O", "8d", 0.1232, 0.0498, 0.3366]]}}, "notes_on_the_results": {"notes": ["Through its 6 O, Cr shares edges with 2 Cr, and corners with 6 P. Through its 4 O, P shares corners with 6 Cr.", "The crystal lies 13 meV per atom above another structure of this formula, a measured one (COD 1544344) in space group Imma. That structure has a formation energy of −2.470 eV per atom and 11.9 Å³ per atom, and is listed with 36 atoms in its primitive cell. On its own mesh of k-points, that structure's gap is 3.2 eV in r²SCAN+U (a full calculation may find another magnetic order, and a gap that differs by about 1 eV).", "Occupations of the d shells' natural orbitals, out of 1 for each spin, with U = 1 eV on Cr: Cr, majority 0.98 × 3, 0.30, 0.26 and minority 0.24, 0.20, 0.09 × 2, 0.05.", "The band gap is indirect, from a point near k = (0, 0.19, 0.49) to a point near k = (0.08, 0.32, 0.2). The least direct gap lies at a point near k = (0, 0.13, 0.43). Here k is in the reciprocal axes of the conventional cell."]}, "run_times": {"relaxation_and_ground_state": ["The learned potential PET-OMat, first guess at the structure, which DFT may not use (24 atoms): 7 s on 4 vCPUs (Intel Xeon).", "r²SCAN+U single point, 10 runs (24 atoms): from 11 s (36 k-points, light settings) to 18 s (54 k-points, spin-polarised, light settings) on 4 vCPUs (AMD EPYC), summing to 2.6 min.", "r²SCAN+U single point, 14 runs (spin-polarised): from 7 s (48 atoms, 3×3×3 k-mesh, light settings) to 24 s (24 atoms, 144 k-points) on 16 vCPUs (AMD EPYC), summing to 3.2 min.", "r²SCAN+U relaxation, 3 runs (24 atoms, spin-polarised): from 13 s (36 k-points, 6 steps) to 65 s (144 k-points, 5 steps) on 16 vCPUs, summing to 1.8 min.", "r²SCAN+U single point with band energies, 3 runs (24 atoms, 144 k-points, spin-polarised): from 25 s (bands at 70 k-points) to 46 s (bands at 55 k-points) on 16 vCPUs, summing to 1.8 min.", "Together these used 2.0 vCPU-hours."]}}